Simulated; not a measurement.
{"formula": "YAlSi2", "space_group": "P-3m1", "property": "surface energy and work function", "of": {"face": "(1 0 -1 2)", "termination": "Al, with YSi2 at 0.58 Å beneath it as cut"}, "method": {"name": "r²SCAN on a slab", "program": "dft", "known_error": "In our r²SCAN tests, work functions were 0.2 eV too low on average and up to 0.7 (37 faces of 16 crystals), and five elements' mean surface energies within 21% of measurement; compounds' are untested."}, "notes": ["The surface stress is rough: in our test on one face of a metal, it went from 0.8 to 1.9 N/m with the mesh and the thickness.", "The cut breaks 15.1 Y–Si (3.00 to 3.09 Å), 7.5 Y–Al (3.47 Å), 3.8 Al–Si (2.48 Å) and 1.9 Si–Si (2.38 Å) bonds per nm², besides 1.9 Al–Al (3.01 Å) contacts, for the two new faces together.", "The slab is bare and stoichiometric. A learned potential (PET-OMat) chose its cut and starting positions, from which r²SCAN relaxed it. A reconstruction may have been missed, and no other thickness was tried."], "caution": "Some of these results are doubtful; see the notes after them.", "structure": {"cell": {"a": 4.117, "c": 10.719}, "sites": [["Y", "2c", 0, 0, 0.1772], ["Al", "2d", "1/3", "2/3", 0.4136], ["Si", "2d", "1/3", "2/3", 0.0071], ["Si", "2d", "1/3", "2/3", 0.6511]], "relaxed_in": "r²SCAN", "starting_structure": "a calculated one from the Alexandria database", "slab": {"atoms": 32, "thickness_A": 11.9, "surface_cell": {"a": 4.12, "b": 12.87, "gamma": 90.0}}}, "values": {"surface_energy_J_per_m2": 0.78, "work_function_eV": 3.67, "tensile_surface_stress_averaged_over_directions_N_per_m": 1.3, "outer_atoms_move_out_from_slab_middle_A": {"Al": -0.28}}, "ground_state": {"method": "r²SCAN", "program": "dft", "energy_above_hull_meV_per_atom": 13, "magnetic_order": "none"}, "notes_on_the_results": {"notes": ["The final run, on a finer mesh than the relaxation's, leaves forces of up to 0.11 eV/Å, so the moves are rough."]}, "run_times": {"this_property": ["The learned potential PET-OMat, first guess at the structure, which DFT may not use (8 atoms): 7 s on 4 vCPUs (AMD EPYC).", "The learned potential PET-OMat, screening and relaxations of candidate slabs, 3 runs (at most 112 atoms): from 25 s (1 face) to 3.4 min (13 faces) on 16 vCPUs (AMD EPYC), summing to 4.8 min.", "r²SCAN relaxation in a fixed cell, 2 runs (32 atoms, cell with vacuum): 39 s (27 k-points, 6 steps) and 55 s (36 k-points, 5 steps) on 16 vCPUs (Intel Xeon).", "r²SCAN relaxation in a fixed cell (8 atoms, 81 k-points, cell with vacuum, 4 steps): 10 s on 4 vCPUs (Intel Xeon).", "r²SCAN single point, 5 runs: from 9 s (8 atoms, 1,372 k-points) to 56 s (32 atoms, 70 k-points, cell with vacuum) on 16 vCPUs, summing to 2.8 min.", "r²SCAN single point (8 atoms, 196 k-points, cell with vacuum): 10 s on 4 vCPUs (Intel Xeon).", "Together these used 2.5 vCPU-hours.", "These runs were for 3 cuts of its faces together."]}}